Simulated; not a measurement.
{"formula": "NiSi64", "space_group": "P-43m", "property": "Pockels effect", "method": {"name": "r²SCAN perturbation theory for χ⁽²⁾, the Raman tensors, the Born charges and the vibrations at Γ, in a clamped cell at 0 K and at low optical frequency", "program": "The DFT code, with our own scripts for combining those by Veithen, Gonze and Ghosez's formula", "known_error": "The error of these figures isn't known, since our tests against measurement counted no such run."}, "notes": ["But for a few atoms, the crystal's cell is nearly 32 copies of a smaller one. The smaller cell's bands and phonon branches are folded into this one's zone, so a gap may be direct, or a state or mode lie at Γ, only by that folding.", "The remaining notes are on the crystal's structure and ground state.", "In an intermetallic compound, boride, carbide or silicide of a transition metal, the gap in r²SCAN can be too wide as well as too narrow."], "caution": "Some of these results are doubtful; see the notes after them.", "values": {"largest_r_pm_per_V": null, "largest_n3r_pm_per_V": null, "largest_n3r_over_the_permittivity_along_the_field_pm_per_V": null}, "structure": {"cell": {"a": 10.888}, "sites": [["Ni", "1a", 0, 0, 0], ["Si", "4e", 0.1268, 0.1268, 0.1268], ["Si", "4e", 0.2513, 0.2513, 0.2513], ["Si", "4e", 0.625, 0.625, 0.625], ["Si", "4e", 0.7499, 0.7499, 0.7499], ["Si", "6f", 0.2493, 0, 0], ["Si", "6g", 0.2501, 0.5, 0.5], ["Si", "12h", 0.2496, 0.5, 0], ["Si", "12i", 0.125, 0.125, 0.6256], ["Si", "12i", 0.3753, 0.3753, 0.1247]], "relaxed_in": "r²SCAN", "starting_structure": "a calculated one from the Open Quantum Materials Database"}, "ground_state": {"method": "r²SCAN", "program": "dft", "energy_above_hull_meV_per_atom": 30, "magnetic_order": "none"}, "notes_on_the_results": {"notes": ["This run failed a check, so its figures are only in these notes, as calculated, and aren't given as values. In r²SCAN the least direct gap is only 0.56 eV, under our limit of 0.7 eV, below which a response of third order depends strongly on the gap, and may not be converged.", "No r is given. A vibration at Γ is imaginary, at 39i cm⁻¹, so in r²SCAN the crystal would distort, unless zero-point motion or heat holds it. The ions' response is given only at a minimum. That vibration's kinetic energy is 81% Ni and 19% Si. Moving the atoms along the vibration at 39i cm⁻¹ would lower the space group to R3m or Cmm2, or further, depending on how its components are combined.", "The electrons' response keeps r²SCAN's own gap, which is about 0.6 eV on its k-mesh, though a mesh can miss the band edges. Their part of r doesn't rest on the vibrations, and in its own best directions reaches 0.07 pm/V. Their refractive index at low frequency is 3.531."]}, "run_times": {"this_property": ["r²SCAN DFPT Raman tensors and χ⁽²⁾ with their ground state (65 atoms, 3×3×3 k-mesh, 5×5×5 k-mesh for the density and further k-points of its own for the field's response): 28 min on 16 vCPUs (AMD EPYC).", "r²SCAN DFPT Γ-point phonons, permittivity and Born charges with their ground state (65 atoms, 32 k-points, further k-points of its own for the field's response): 4.1 min on 16 vCPUs (AMD EPYC).", "r²SCAN DFPT Γ-point phonons with their ground state (65 atoms, 128 k-points): 18 min on 16 vCPUs (Intel Xeon).", "Together these used 13 vCPU-hours."]}}